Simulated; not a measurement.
{"title": "the dangling bond of (*Ge)₃Ge• taking Cl from Cl₂, on Ge(111), with one H on each top Ge atom", "sort": "a dangling bond's halogenation", "process": "chemical etching, by neutral molecules or atoms in a vacuum, with no ions, light or solvent", "equation": "(*Ge)₃Ge• + Cl₂(g) → (*Ge)₃GeCl + Cl(g)", "notation": "A star marks an atom that is bound to the rest of the solid, a dot a dangling bond, and (g) one molecule or atom in the gas.", "surface": "Ge(111), with one H on each top Ge atom. On the reacting Ge atom, H was taken off, which leaves a dangling bond.", "molecules": ["Cl₂, chlorine"], "series": [{"series": "A dangling bond takes a halogen from a molecule (the surface: Ge(111), with one H on each top Ge atom; the site: 1; the atom's end groups: none; the atom's bonds to the solid: 3)", "what_changes": "the etchant", "here": "Cl₂"}, {"series": "A dangling bond takes a halogen from a molecule (the etchant: Cl₂; the atom's end groups: none; the atom's bonds to the solid: 3)", "what_changes": "the surface and its site", "here": "Ge(111), with one H on each top Ge atom; site 1; (*Ge)₃Ge"}], "method": {"slab": "The slab was cut from the bulk crystal, with 3 bilayers and an H-capped back. The lowest bilayer and its H are held. For this record DFT relaxed all but the 27 held atoms of the slab's 71 (Ge₅₄H₁₇), in a periodic cell of 12.00 by 12.00 Å at 120° (1.25 nm²) that is 27.5 Å high. The cell's sides and the held atoms' places were set beforehand, with our DFT code, another plane-wave PAW code.", "dft": "Plane-wave PAW DFT in VASP 6.6.1, with a cutoff of 500 eV, a 2×2 mesh of k-points shifted from Γ by 0.5 and 0.5 of a step, Gaussian smearing of 0.01 eV and a dipole correction. Each gas is one molecule in a box, at the same cutoff. The PAW datasets are VASP's Cl_h, Ge_GW, Ge_d and H_GW, whose projectors are applied in real space on slabs. Of an element's two, the one with the d shell as valence is for its atoms in the bonds that the search named, those that leave, those bound to N, O or F before the step, and a gas's. Structures were converged on r²SCAN+rVV10's own forces, to 0.045 eV/Å unless a doubt says otherwise, by our optimiser, in which a learned potential only chooses the next point. Each energy is then a single point from a fresh start, with its total moment held at a whole number. Where a closed shell on a slab had orbitals that polarise easily, or a narrow gap, a start with opposed moments was tried too, and a triplet if that won, if the gap was narrow or, in r²SCAN+rVV10, if one atom had filled and empty levels close together. A molecule with a small gap was tried at other total moments. Other methods began from r²SCAN+rVV10's moments, and on a slab kept an open shell's total. The lowest state is given, and that search can miss a lower one. The values in HSE06-D3(BJ), rev-vdW-DF2 and RPBE are such single points on r²SCAN+rVV10's structures, and not those methods' own minima or saddles. RPBE has no dispersion term, so can put a state that dispersion binds, as it does a large adsorbed molecule, far too high. The values on a finer k-mesh are single points on the same structures. Short launches in RPBE start each run, seed its spins, and print the charges of r²SCAN+rVV10's orbitals, which they then hold still. Their energies and forces, of which VASP can warn, aren't used. HSE06's exact exchange is on VASP's coarser grid (PRECFOCK = Fast), which by an estimate puts about 1% of such cases off by 0.02 to 0.05 eV, or over 10% of a small value.", "search": "Paths were searched with the potential PET-MAD (PET-MAD-S 1.6, learned from r²SCAN without spin), with D3(BJ) added. From 1 choice of reacting atoms it relaxed 375 poses with the bonds half made, tried to climb from 58 of them to saddles, and drove the bonds from 30 other starts, and found 29 paths, repeats included. One of the lowest paths was then tried in DFT. A lower path, or another reaction altogether, may exist. Any barrier between the gas and the path's start wasn't searched for in DFT. Beside those counts, a second search from 40 new starts, with another learned potential, offered DFT no further path. The lowest product was also sought by a second search, from new starts.", "zero_point_terms": "They are harmonic, from the vibrations of 6 atoms at and around the reacting bonds, with all the others held. DFT's are from central differences of 0.03 Å, which soften the turning of an X–H, so that a free H₂'s or HF's reads up to about 200i cm⁻¹. "}, "known_errors": ["For five abstractions of H from silanes and germane by H or Br atoms in the gas, whose measured activation energies are 0.03 to 0.22 eV, r²SCAN+rVV10 and HSE06-D3(BJ) gave no barrier, and CCSD(T) on r²SCAN+rVV10's paths was 67% too low, so all missed our mark. These checks, and any counts of repeated searches, are from calculations in our DFT code, another code. The quickest 26 of 28 steps that were searched afresh in both codes had the same sort of outcome, though in one a search found only a part of the path. Their r²SCAN+rVV10 barriers and other energies differed by a mean 0.018 eV (under 2%), and by at most 0.05 eV but for two reaction energies (0.13 and 0.28 eV), whose searches probably found different products. The other 2 weren't compared.", "In a random 44 steps with a whole barrier, a harder search from another seed moved that by a mean 0.04 eV (3%), and lowered no highest saddle by over 0.05 eV, but in two it found only a barrier 0.3 or 0.5 eV (5 or 48%) higher. Of eight with a partial or stray path, it lowered one by 1.05 eV (75% of those barriers' mean). Of 11 with no barrier, it gave a saddle in one. ", "Energies are electronic ones, extrapolated to no smearing, with no zero-point, thermal or entropy terms and no spin–orbit coupling. They hold for this slab and coverage, and the slab's size wasn't varied for this case."], "doubts": ["Semilocal DFT spreads an unpaired electron too widely, which usually lowers a radical's barriers, and can remove them.", "Spin–orbit coupling is left out. It would lower the freed halogen atom, so the reaction energy is too high, and more so for Br than for Cl.", "Some of these results are doubtful; see the notes after them."], "reacting_bonds": {"mechanism_searched": "The reacting Ge atom takes Cl from the molecule, whose rest leaves as a radical.", "site_and_mechanism": "directly", "bonds_to_form": ["Ge46–Cl72"], "bonds_to_break": ["Cl72–Cl73"]}, "outcome": "No barrier was found along this path. DFT followed it downhill to the reacted state. It starts 0.04 eV below the reactants apart, with the gas's nearest atom 4.0 Å from one of the surface's. The gas can also stay whole, as the adsorbed complex, and the barrier from that is unknown. The step's largest rise is from the path's end to the products apart.", "values": [{"quantity": "barrier from the path's start to its end", "definition": "No saddle was found, in r²SCAN+rVV10. The other methods didn't test that.", "eV": {"r²SCAN+rVV10": 0.0}}, {"quantity": "largest rise, with further reactions", "definition": "Each method's own largest rise from one state to a later one, between the reactants and the products, among the states that it calculated. In r²SCAN+rVV10 it's from the path's end to the products apart. It isn't that of the equation as written, since other bonds have changed too (in the path's end, H64–Cl73 formed, and Ge47–H64 parted).", "eV": {"r²SCAN+rVV10": 1.6, "HSE06-D3(BJ)": 1.66, "rev-vdW-DF2": 1.73, "RPBE": 1.51, "r²SCAN+rVV10 on a finer k-mesh": 1.6}}, {"quantity": "adsorption energy", "definition": "The energy of the adsorbed complex less that of the reactants apart. It's negative where the gas binds, before it reacts. Only places near the reacting sites were searched.", "eV": {"r²SCAN+rVV10": -0.31, "HSE06-D3(BJ)": -0.29, "rev-vdW-DF2": -0.36, "RPBE": 0.1, "r²SCAN+rVV10 on a finer k-mesh": -0.31}}, {"quantity": "reaction energy", "definition": "The energy of the products apart less that of the reactants apart. It's negative where the step releases energy. The surface after was relaxed from this path's end, and may not be in its lowest form.", "eV": {"r²SCAN+rVV10": -1.27, "HSE06-D3(BJ)": -1.25, "rev-vdW-DF2": -0.99, "RPBE": -0.85, "r²SCAN+rVV10 on a finer k-mesh": -1.27}}, {"quantity": "reaction energy before anything leaves, with further reactions", "definition": "The energy of the path's end less that of the reactants apart. It isn't that of the equation as written, since other bonds have changed too (in the path's end, H64–Cl73 formed, and Ge47–H64 parted).", "eV": {"r²SCAN+rVV10": -2.87, "HSE06-D3(BJ)": -2.91, "rev-vdW-DF2": -2.72, "RPBE": -2.36, "r²SCAN+rVV10 on a finer k-mesh": -2.87}}, {"quantity": "desorption energy of what leaves, with further reactions", "definition": "The energy of the products apart less that of the path's end. It includes the surface's relaxation afterwards, and no barrier to it was searched for. It isn't that of the equation as written, since other bonds have changed too (in the path's end, H64–Cl73 formed, and Ge47–H64 parted).", "eV": {"r²SCAN+rVV10": 1.6, "HSE06-D3(BJ)": 1.66, "rev-vdW-DF2": 1.73, "RPBE": 1.51, "r²SCAN+rVV10 on a finer k-mesh": 1.6}}], "notes": ["A separate search over sites and conformers found no product of this equation alone that lies more than 0.05 eV below this path's.", "The first search's path had its top at -2.38 eV from the reactants apart in r²SCAN+rVV10, and a saddle at which none of the step's bonds was clearly changing. So the search was repeated from another seed. This record gives the second path. The first's reaction energy is -1.27 eV."], "states": {"about": "All of these are r²SCAN+rVV10's, unless a key names another method. An atom's number is its place in the cell, and a bonded neighbour is any atom within about 1.3 times the sum of the covalent radii, which at a saddle can be a mere contact. Energies count from the surface before the step, with any arriving gas far away. An atom's moment is that within its Voronoi cell. A slab's gap and edges are those of the whole thin slab at its k-points, surface states and underside included, so they aren't the material's own. Those points omit Γ, so they can overstate even the slab's gap, and serve only to compare states. Where a molecule has no bound empty level, its LUMO is a state of its box. The dipole is the whole cell's, and is positive where its positive end is on top. Bader's charges are left out where their basins were doubtful, and on a slab with covalent bonds between like atoms, where their signs can mislead. Hirshfeld's are on another scale, and are usually several times smaller. ", "in_order": [{"state": "the surface before the step", "is": "a minimum", "bonded_neighbours_Å": {"Ge46": "Ge39 2.44, Ge40 2.44, Ge37 2.44"}, "hirshfeld_charges_e": {"Ge46": 0.01}, "moments_muB": {"cell": 1.0, "Ge46": 0.6}, "gap_eV": {"r²SCAN+rVV10": 0.54, "HSE06-D3(BJ)": 0.88}, "band_edges_from_the_vacuum_eV": {"r²SCAN+rVV10": {"highest_filled": -4.71, "lowest_empty": -4.17}, "HSE06-D3(BJ)": {"highest_filled": -4.88, "lowest_empty": -4.0}}, "dipole_e_Å": -0.03}, {"state": "the arriving gas", "is": "a molecule of Cl₂", "lengths_Å": {"Cl72–Cl73": 1.99}, "bonded_neighbours_Å": {"Cl72": "Cl73 1.99", "Cl73": "Cl72 1.99"}, "hirshfeld_charges_e": {"Cl72": 0.0, "Cl73": 0.0}, "homo_lumo_gap_eV": {"r²SCAN+rVV10": 3.5, "HSE06-D3(BJ)": 4.8}}, {"state": "the adsorbed complex", "is": "a minimum off the path, the lowest that was found with the gas whole, which may lie at another site", "energy_eV": -0.31, "lengths_Å": {"Cl72–Cl73": 2.05, "Cl73–H64": 2.12, "Cl73–Ge47": 3.2}, "bonded_neighbours_Å": {"Ge47": "H64 1.58, Ge37 2.44, Ge41 2.44, Ge38 2.44", "H64": "Ge47 1.58", "Cl72": "Cl73 2.05", "Cl73": "Cl72 2.05"}, "hirshfeld_charges_e": {"Ge47": 0.05, "H64": -0.07, "Cl72": -0.04, "Cl73": 0.03}, "moments_muB": {"cell": 1.0, "Ge46": 0.58}, "gap_eV": {"r²SCAN+rVV10": 0.63, "HSE06-D3(BJ)": 0.97}, "dipole_e_Å": -0.2}, {"state": "the path's start", "is": "no minimum, but the point from which DFT's free relaxation began, as the potential's search placed it", "energy_eV": -0.04, "lengths_Å": {"Ge46–Cl72": 4.02, "Cl72–Cl73": 2.01}}, {"state": "the path's end", "is": "a minimum", "energy_eV": -2.87, "lengths_Å": {"Ge46–Cl72": 2.19, "Cl72–Cl73": 5.36}, "bonded_neighbours_Å": {"Ge46": "Cl72 2.19, Ge39 2.44, Ge40 2.44, Ge37 2.44", "Cl72": "Ge46 2.19", "Cl73": "H64 1.30"}, "hirshfeld_charges_e": {"Ge46": 0.1, "Cl72": -0.15, "Cl73": -0.1}, "moments_muB": {"cell": 1.0, "Ge47": 0.45, "H64": 0.13}, "gap_eV": {"r²SCAN+rVV10": 0.46, "HSE06-D3(BJ)": 0.79}, "dipole_e_Å": -0.44, "other_bonds_since_the_reactants": "H64–Cl73 formed, and Ge47–H64 parted"}, {"state": "the surface after the step", "is": "a minimum", "lengths_Å": {"Ge46–Cl72": 2.2}, "bonded_neighbours_Å": {"Ge46": "Cl72 2.20, Ge39 2.44, Ge40 2.44, Ge37 2.44", "Cl72": "Ge46 2.20"}, "hirshfeld_charges_e": {"Ge46": 0.1, "Cl72": -0.16}, "gap_eV": {"r²SCAN+rVV10": 1.49, "HSE06-D3(BJ)": 1.82}, "band_edges_from_the_vacuum_eV": {"r²SCAN+rVV10": {"highest_filled": -4.99, "lowest_empty": -3.5}, "HSE06-D3(BJ)": {"highest_filled": -5.18, "lowest_empty": -3.36}}, "dipole_e_Å": -0.21}, {"state": "the leaving gas", "is": "an atom of Cl", "bonded_neighbours_Å": {"Cl73": "none"}, "hirshfeld_charges_e": {"Cl73": 0.0}, "moments_muB": {"molecule": 1.0, "Cl73": 1.0}}]}, "structures": {"about": "Positions in Å of the reacting groups and the atoms that hold them, with the vacuum along +z. The minima and saddles are r²SCAN+rVV10's. The slab is periodic in its plane, so two bonded atoms may be printed a cell apart.", "the path's start": "Ge37 2.07 8.05 14.11; Ge39 4.01 4.70 14.11; Ge40 5.93 8.04 14.10; Ge46 3.99 6.94 15.16; H64 1.99 10.41 16.40; Cl72 3.61 7.36 19.15; Cl73 3.46 7.60 21.14", "the path's end": "Ge37 1.98 8.08 14.06; Ge39 4.01 4.59 14.05; Ge40 6.02 8.09 14.05; Ge46 4.01 6.92 14.76; H64 2.23 11.11 17.14; Cl72 4.01 6.90 16.96; Cl73 2.36 11.85 18.20"}, "notes_on_the_results": {"doubts": ["By the path's end, H64–Cl73 formed, and Ge47–H64 parted too. The equation doesn't show that, and the energies include it."]}, "run_times": ["r²SCAN+rVV10 relaxation in VASP, with the learned potential PET-MAD choosing the steps, 15 runs (71 to 73 atoms): 396 to 10,770 s each on 32 vCPUs (AMD EPYC, Intel Xeon).", "r²SCAN+rVV10 single point in VASP, after a rough start in RPBE, 28 runs (71 to 73 atoms): 305 to 3,124 s each on 32 vCPUs (AMD EPYC, Intel Xeon).", "search for the step's paths with the learned potential PET-MAD and D3(BJ), 2 runs (73 atoms): 1,653 to 2,113 s each on 16 vCPUs (Intel Xeon).", "starts for a second search with the learned potential PET-MAD and D3(BJ), 2 runs (73 atoms): 181 to 216 s each on 8 vCPUs (AMD EPYC).", "searches for saddles and their ends with a learned potential, and not DFT, 2 runs (73 atoms): 21 to 127 s each on one shared H100.", "r²SCAN+rVV10 relaxation of a molecule in VASP, with the learned potential PET-MAD choosing the steps, 2 runs (1 to 2 atoms): 92 to 99 s each on 8 vCPUs (AMD EPYC).", "r²SCAN+rVV10 single point of a molecule in VASP, after a rough start in RPBE, 4 runs (1 to 2 atoms): 100 to 298 s each on 8 vCPUs (AMD EPYC).", "r²SCAN+rVV10 search for saddles and their ends in VASP, with the learned potential PET-MAD choosing the steps, 3 runs (73 atoms): 7,548 to 20,088 s each on 32 vCPUs (AMD EPYC, Intel Xeon).", "search for the lowest product with the learned potential PET-MAD and D3(BJ) (73 atoms): 68 s on 16 vCPUs (AMD EPYC).", "first guesses at the step's saddles with the learned potential PET-MAD and D3(BJ) (73 atoms): 197 s on 16 vCPUs (AMD EPYC).", "relaxations with a learned potential, and not DFT (72 atoms): 12 s on one shared H100.", "checks of the proposed structures with the learned potential PET-MAD and D3(BJ) (73 atoms): 18 s on 8 vCPUs (AMD EPYC).", "rev-vdW-DF2 single point of a molecule in VASP, after a rough start in RPBE, 2 runs (1 to 2 atoms): 137 to 163 s each on 8 vCPUs (AMD EPYC, Intel Xeon).", "RPBE single point of a molecule in VASP, after a rough start in RPBE, 2 runs (1 to 2 atoms): 50 to 61 s each on 8 vCPUs (AMD EPYC, Intel Xeon).", "HSE06-D3(BJ) single point of a molecule in VASP, after a rough start in RPBE, 2 runs (1 to 2 atoms): 31 to 149 s each on 8 vCPUs (AMD EPYC, Intel Xeon).", "rev-vdW-DF2 single point in VASP, after a rough start in RPBE, 7 runs (71 to 73 atoms): 291 to 578 s each on 32 vCPUs (AMD EPYC, Intel Xeon).", "RPBE single point in VASP, after a rough start in RPBE, 7 runs (71 to 73 atoms): 209 to 317 s each on 32 vCPUs (AMD EPYC, Intel Xeon).", "HSE06-D3(BJ) single point in VASP, after a rough start in RPBE, 9 runs (71 to 73 atoms): 708 to 2,834 s each on 32 vCPUs (AMD EPYC, Intel Xeon).", "rev-vdW-DF2 single point in VASP, after a rough start in RPBE, 2 runs (72 atoms): 305 to 326 s each on 16 vCPUs (AMD EPYC, Intel Xeon).", "RPBE single point in VASP, after a rough start in RPBE, 2 runs (72 atoms): 172 to 235 s each on 16 vCPUs (AMD EPYC, Intel Xeon).", "r²SCAN+rVV10 force constants by finite differences in VASP, 9 runs (71 to 73 atoms): 2,449 to 8,435 s each on 32 vCPUs (AMD EPYC, Intel Xeon).", "r²SCAN+rVV10 force constants by finite differences in VASP, 2 runs (1 to 2 atoms): 271 to 495 s each on 8 vCPUs (AMD EPYC, Intel Xeon)."]}